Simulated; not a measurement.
{"material": "amorphous B₂Hf₂O₇ on 4H-SiC", "family": "amorphous insulators on GaN and silicon carbide", "design": {"channel": "4H-SiC", "host": "Hf", "guest": "B", "share": 0.5, "nitrogen": 0}, "what": "one periodic stack of amorphous B₂Hf₂O₇ and 4H-SiC(0001), with two interfaces", "formula": "Hf18B18C120H24O75Si120", "method": "Quenched from the melt with the learned potential PET-MAD, and partly relaxed in r²SCAN with the channel's inner planes held. The barriers use this stack's line-up, HSE06 edges for the channel, and dielectric-dependent PBE0 edges for the vibrating glass. The channel is two mirrored halves, whose backs are capped with hydrogen and face each other across a gap.", "check_against_measurements": {"summary": "Barriers for holes were compared with 18 photoemission values from three groups, mostly of simple oxides on GaN. A change of insulator within one group's values was 0.63 eV off, against 1.03 eV for predicting no change, but among the metal oxides alone it was hardly better than predicting no change. Barriers for electrons failed the same check (1.6 eV off, no better than no change), and oxynitrides, the interface's own dipole and the other properties are unchecked.", "properties": {"barrier for holes": {"bar": "missed, with an error in a change of 0.63 eV, where 0.5 was allowed and predicting no change gives 1.03", "least_change_taken_as_resolved": "0.65 eV"}}, "failed": {"barrier for electrons": "an error in a change of 1.63 eV, against a bar of 0.50 and 1.60 for predicting no change"}}, "known_limit": "Against 12 measured cases on GaN and SiC, ten of this method's conduction edges were within about 0.8 eV, as often high as low. MgO's was about 3 eV too low, and that of an oxide of Al and Ti 1.5 eV too high. So a change in the barrier for electrons between insulators was no better than predicting none.", "caveats": ["By our own rule, a cell is partly crystallised if its cations' strongest Bragg peak is over half a perfect crystal's. Glassy ones have 0.15 to 0.4 of it, and some lie between.", "The hybrid's gaps of these glasses can miss those of real films by about 2 eV either way. Silica's is 9.9 eV against a measured 8.9 (Afanas'ev and Stesmans, 2000), and MgO's barriers on GaN are 2.3 eV for holes and 0.1 for electrons, against a measured 1.2 and 2.8 (Supardan and colleagues, 2019)."], "against_photoemission": "This very pair wasn't compared. In the check's Al₂Hf₂O₇ on 4H-SiC, the insulator's conduction edge over the channel's valence edge is 0.24 eV below one group's measured value, and the barrier for holes is 1.01 eV above one group's measured value. In the check's HfO₂ on 4H-SiC, the insulator's conduction edge over the channel's valence edge is 0.23 eV above one group's measured value, and the barrier for holes is 0.57 eV above one group's measured value. This design may miss by another amount.", "quench_ps": 13.8, "partly_crystallised": false, "strongest_bragg_peak_of_the_cations": 0.214, "barriers_ev": {"electrons": 2.23, "holes": 1.955}, "r2scan_gap_at_one_k_point_ev": 2.311, "largest_force_left_ev_angstrom": 0.642, "structure_from_learned_potential": {"lattice_angstrom": [[9.228, 5.328, 0.0], [-9.228, 5.328, 0.0], [0.0, 0.0, 45.293]], "sites_fractional": [["Si", 0.9972, 0.5025, 0.6042], ["Si", 0.1681, 0.8368, 0.6034], ["Si", 0.9975, 0.0051, 0.6038], ["Si", 0.1622, 0.3344, 0.6043], ["Si", 0.328, 0.6737, 0.6033], ["Si", 0.3242, 0.1654, 0.6056], ["Si", 0.4946, 0.5001, 0.6077], ["Si", 0.6627, 0.8335, 0.6023], ["Si", 0.5051, 0.0062, 0.6046], ["Si", 0.6629, 0.3369, 0.6076], ["Si", 0.8352, 0.6743, 0.6073], ["Si", 0.8273, 0.1667, 0.6035], ["C", 0.1617, 0.668, 0.5893], ["C", 0.3357, 0.0036, 0.5916], ["C", 0.1628, 0.1701, 0.5899], ["C", 0.3309, 0.5044, 0.5924], ["C", 0.4969, 0.8361, 0.5902], ["C", 0.4957, 0.3343, 0.5931], ["C", 0.6645, 0.6646, 0.5922], ["C", 0.8304, 0.0017, 0.5897], ["C", 0.6655, 0.1739, 0.5907], ["C", 0.8299, 0.5041, 0.5929], ["C", 0.0001, 0.8377, 0.5916], ["C", 0.9958, 0.3343, 0.5912], ["Si", 0.1656, 0.6667, 0.5485], ["Si", 0.3342, 0.001, 0.5496], ["Si", 0.166, 0.1673, 0.549], ["Si", 0.3334, 0.5007, 0.5499], ["Si", 0.4992, 0.8339, 0.5489], ["Si", 0.4996, 0.3336, 0.5505], ["Si", 0.6663, 0.6652, 0.55], ["Si", 0.8332, 0.0006, 0.5487], ["Si", 0.6662, 0.1685, 0.5493], ["Si", 0.8322, 0.5008, 0.5502], ["Si", 0.9996, 0.8336, 0.5496], ["Si", 0.9992, 0.3332, 0.5493], ["C", 0.1667, 0.5, 0.5357], ["C", 0.3333, 0.8333, 0.5357], ["C", 0.1667, 1.0, 0.5357], ["C", 0.3333, 0.3333, 0.5357], ["C", 0.5, 0.6667, 0.5357], ["C", 0.5, 0.1667, 0.5357], ["C", 0.6667, 0.5, 0.5357], ["C", 0.8333, 0.8333, 0.5357], ["C", 0.6667, 1.0, 0.5357], ["C", 0.8333, 0.3333, 0.5357], ["C", 0.0, 0.6667, 0.5357], ["C", 0.0, 0.1667, 0.5357], ["Si", 0.1667, 0.5, 0.4939], ["Si", 0.3333, 0.8333, 0.4939], ["Si", 0.1667, 1.0, 0.4939], ["Si", 0.3333, 0.3333, 0.4939], ["Si", 0.5, 0.6667, 0.4939], ["Si", 0.5, 0.1667, 0.4939], ["Si", 0.6667, 0.5, 0.4939], ["Si", 0.8333, 0.8333, 0.4939], ["Si", 0.6667, 1.0, 0.4939], ["Si", 0.8333, 0.3333, 0.4939], ["Si", 0.0, 0.6667, 0.4939], ["Si", 0.0, 0.1667, 0.4939], ["C", 0.1667, 0.6667, 0.4799], ["C", 0.3333, 0.0, 0.4799], ["C", 0.1667, 0.1667, 0.4799], ["C", 0.3333, 0.5, 0.4799], ["C", 0.5, 0.8333, 0.4799], ["C", 0.5, 0.3333, 0.4799], ["C", 0.6667, 0.6667, 0.4799], ["C", 0.8333, 0.0, 0.4799], ["C", 0.6667, 0.1667, 0.4799], ["C", 0.8333, 0.5, 0.4799], ["C", 0.0, 0.8333, 0.4799], ["C", 0.0, 0.3333, 0.4799], ["Si", 0.1667, 0.6667, 0.4383], ["Si", 0.3333, 0.0, 0.4383], ["Si", 0.1667, 0.1667, 0.4383], ["Si", 0.3333, 0.5, 0.4383], ["Si", 0.5, 0.8333, 0.4383], ["Si", 0.5, 0.3333, 0.4383], ["Si", 0.6667, 0.6667, 0.4383], ["Si", 0.8333, 0.0, 0.4383], ["Si", 0.6667, 0.1667, 0.4383], ["Si", 0.8333, 0.5, 0.4383], ["Si", 0.0, 0.8333, 0.4383], ["Si", 0.0, 0.3333, 0.4383], ["C", 1.0, 0.5, 0.4245], ["C", 0.1667, 0.8333, 0.4245], ["C", 0.0, 0.0, 0.4245], ["C", 0.1667, 0.3333, 0.4245], ["C", 0.3333, 0.6667, 0.4245], ["C", 0.3333, 0.1667, 0.4245], ["C", 0.5, 0.5, 0.4245], ["C", 0.6667, 0.8333, 0.4245], ["C", 0.5, 1.0, 0.4245], ["C", 0.6667, 0.3333, 0.4245], ["C", 0.8333, 0.6667, 0.4245], ["C", 0.8333, 0.1667, 0.4245], ["Si", 1.0, 0.5, 0.3827], ["Si", 0.1667, 0.8333, 0.3827], ["Si", 0.0, 0.0, 0.3827], ["Si", 0.1667, 0.3333, 0.3827], ["Si", 0.3333, 0.6667, 0.3827], ["Si", 0.3333, 0.1667, 0.3827], ["Si", 0.5, 0.5, 0.3827], ["Si", 0.6667, 0.8333, 0.3827], ["Si", 0.5, 1.0, 0.3827], ["Si", 0.6667, 0.3333, 0.3827], ["Si", 0.8333, 0.6667, 0.3827], ["Si", 0.8333, 0.1667, 0.3827], ["C", 0.1667, 0.6667, 0.3688], ["C", 0.3333, 0.0, 0.3688], ["C", 0.1667, 0.1667, 0.3688], ["C", 0.3333, 0.5, 0.3688], ["C", 0.5, 0.8333, 0.3688], ["C", 0.5, 0.3333, 0.3688], ["C", 0.6667, 0.6667, 0.3688], ["C", 0.8333, 0.0, 0.3688], ["C", 0.6667, 0.1667, 0.3688], ["C", 0.8333, 0.5, 0.3688], ["C", 0.0, 0.8333, 0.3688], ["C", 0.0, 0.3333, 0.3688], ["H", 0.1667, 0.6667, 0.3451], ["H", 0.3333, 0.0, 0.3451], ["H", 0.1667, 0.1667, 0.3451], ["H", 0.3333, 0.5, 0.3451], ["H", 0.5, 0.8333, 0.3451], ["H", 0.5, 0.3333, 0.3451], ["H", 0.6667, 0.6667, 0.3451], ["H", 0.8333, 0.0, 0.3451], ["H", 0.6667, 0.1667, 0.3451], ["H", 0.8333, 0.5, 0.3451], ["H", 0.0, 0.8333, 0.3451], ["H", 0.0, 0.3333, 0.3451], ["Si", 0.007, 0.5016, 0.0009], ["Si", 0.1671, 0.8324, 0.9987], ["Si", 0.998, 0.0018, 0.9966], ["Si", 0.1677, 0.3367, 0.0008], ["Si", 0.3342, 0.6739, 0.001], ["Si", 0.331, 0.1695, 0.9978], ["Si", 0.494, 0.495, 0.0001], ["Si", 0.6603, 0.83, 0.9965], ["Si", 0.505, 0.0096, 0.9987], ["Si", 0.6626, 0.3298, 0.0009], ["Si", 0.8327, 0.6679, 0.007], ["Si", 0.8375, 0.174, 0.9982], ["C", 0.1669, 0.6697, 0.0151], ["C", 0.333, 0.0021, 0.0122], ["C", 0.1637, 0.1653, 0.0129], ["C", 0.3346, 0.505, 0.0145], ["C", 0.5026, 0.8403, 0.0132], ["C", 0.4979, 0.3326, 0.0143], ["C", 0.6641, 0.6656, 0.0131], ["C", 0.8305, 0.9994, 0.0108], ["C", 0.6703, 0.1697, 0.0144], ["C", 0.834, 0.5, 0.0126], ["C", 0.0004, 0.8365, 0.0127], ["C", 0.0006, 0.3347, 0.0152], ["Si", 0.1674, 0.6673, 0.056], ["Si", 0.3336, 0.0004, 0.0545], ["Si", 0.1657, 0.1659, 0.0548], ["Si", 0.3333, 0.5007, 0.0557], ["Si", 0.5011, 0.8356, 0.055], ["Si", 0.4986, 0.3323, 0.0555], ["Si", 0.6656, 0.6668, 0.0559], ["Si", 0.8327, 0.0003, 0.054], ["Si", 0.6671, 0.1664, 0.0555], ["Si", 0.8333, 0.4992, 0.056], ["Si", 0.001, 0.8352, 0.0557], ["Si", 0.0001, 0.3332, 0.0559], ["C", 0.1667, 0.5, 0.0694], ["C", 0.3333, 0.8333, 0.0694], ["C", 0.1667, 1.0, 0.0694], ["C", 0.3333, 0.3333, 0.0694], ["C", 0.5, 0.6667, 0.0694], ["C", 0.5, 0.1667, 0.0694], ["C", 0.6667, 0.5, 0.0694], ["C", 0.8333, 0.8333, 0.0694], ["C", 0.6667, 1.0, 0.0694], ["C", 0.8333, 0.3333, 0.0694], ["C", 0.0, 0.6667, 0.0694], ["C", 0.0, 0.1667, 0.0694], ["Si", 0.1667, 0.5, 0.1112], ["Si", 0.3333, 0.8333, 0.1112], ["Si", 0.1667, 1.0, 0.1112], ["Si", 0.3333, 0.3333, 0.1112], ["Si", 0.5, 0.6667, 0.1112], ["Si", 0.5, 0.1667, 0.1112], ["Si", 0.6667, 0.5, 0.1112], ["Si", 0.8333, 0.8333, 0.1112], ["Si", 0.6667, 1.0, 0.1112], ["Si", 0.8333, 0.3333, 0.1112], ["Si", 0.0, 0.6667, 0.1112], ["Si", 0.0, 0.1667, 0.1112], ["C", 0.1667, 0.6667, 0.1251], ["C", 0.3333, 0.0, 0.1251], ["C", 0.1667, 0.1667, 0.1251], ["C", 0.3333, 0.5, 0.1251], ["C", 0.5, 0.8333, 0.1251], ["C", 0.5, 0.3333, 0.1251], ["C", 0.6667, 0.6667, 0.1251], ["C", 0.8333, 0.0, 0.1251], ["C", 0.6667, 0.1667, 0.1251], ["C", 0.8333, 0.5, 0.1251], ["C", 0.0, 0.8333, 0.1251], ["C", 0.0, 0.3333, 0.1251], ["Si", 0.1667, 0.6667, 0.1668], ["Si", 0.3333, 0.0, 0.1668], ["Si", 0.1667, 0.1667, 0.1668], ["Si", 0.3333, 0.5, 0.1668], ["Si", 0.5, 0.8333, 0.1668], ["Si", 0.5, 0.3333, 0.1668], ["Si", 0.6667, 0.6667, 0.1668], ["Si", 0.8333, 0.0, 0.1668], ["Si", 0.6667, 0.1667, 0.1668], ["Si", 0.8333, 0.5, 0.1668], ["Si", 0.0, 0.8333, 0.1668], ["Si", 0.0, 0.3333, 0.1668], ["C", 1.0, 0.5, 0.1806], ["C", 0.1667, 0.8333, 0.1806], ["C", 0.0, 0.0, 0.1806], ["C", 0.1667, 0.3333, 0.1806], ["C", 0.3333, 0.6667, 0.1806], ["C", 0.3333, 0.1667, 0.1806], ["C", 0.5, 0.5, 0.1806], ["C", 0.6667, 0.8333, 0.1806], ["C", 0.5, 1.0, 0.1806], ["C", 0.6667, 0.3333, 0.1806], ["C", 0.8333, 0.6667, 0.1806], ["C", 0.8333, 0.1667, 0.1806], ["Si", 1.0, 0.5, 0.2224], ["Si", 0.1667, 0.8333, 0.2224], ["Si", 0.0, 0.0, 0.2224], ["Si", 0.1667, 0.3333, 0.2224], ["Si", 0.3333, 0.6667, 0.2224], ["Si", 0.3333, 0.1667, 0.2224], ["Si", 0.5, 0.5, 0.2224], ["Si", 0.6667, 0.8333, 0.2224], ["Si", 0.5, 1.0, 0.2224], ["Si", 0.6667, 0.3333, 0.2224], ["Si", 0.8333, 0.6667, 0.2224], ["Si", 0.8333, 0.1667, 0.2224], ["C", 0.1667, 0.6667, 0.2363], ["C", 0.3333, 0.0, 0.2363], ["C", 0.1667, 0.1667, 0.2363], ["C", 0.3333, 0.5, 0.2363], ["C", 0.5, 0.8333, 0.2363], ["C", 0.5, 0.3333, 0.2363], ["C", 0.6667, 0.6667, 0.2363], ["C", 0.8333, 0.0, 0.2363], ["C", 0.6667, 0.1667, 0.2363], ["C", 0.8333, 0.5, 0.2363], ["C", 0.0, 0.8333, 0.2363], ["C", 0.0, 0.3333, 0.2363], ["H", 0.1667, 0.6667, 0.2599], ["H", 0.3333, 0.0, 0.2599], ["H", 0.1667, 0.1667, 0.2599], ["H", 0.3333, 0.5, 0.2599], ["H", 0.5, 0.8333, 0.2599], ["H", 0.5, 0.3333, 0.2599], ["H", 0.6667, 0.6667, 0.2599], ["H", 0.8333, 0.0, 0.2599], ["H", 0.6667, 0.1667, 0.2599], ["H", 0.8333, 0.5, 0.2599], ["H", 0.0, 0.8333, 0.2599], ["H", 0.0, 0.3333, 0.2599], ["Hf", 0.9649, 0.3098, 0.7288], ["B", 0.7994, 0.2557, 0.8031], ["O", 0.8523, 0.6967, 0.6444], ["O", 0.7051, 0.6498, 0.8213], ["O", 0.6316, 0.7917, 0.9618], ["O", 0.9654, 0.4409, 0.6947], ["O", 0.5055, 0.4281, 0.7365], ["O", 0.3036, 0.6879, 0.6394], ["O", 0.9902, 0.9811, 0.9606], ["O", 0.9424, 0.1098, 0.7496], ["O", 0.3726, 0.459, 0.7783], ["B", 0.7129, 0.426, 0.7871], ["O", 0.0371, 0.6983, 0.8003], ["Hf", 0.0559, 0.99, 0.735], ["O", 0.1338, 0.1881, 0.8582], ["O", 0.0941, 0.297, 0.6976], ["B", 0.7239, 0.0292, 0.8333], ["O", 0.1609, 0.8712, 0.7495], ["O", 0.7792, 0.174, 0.8273], ["O", 0.9582, 0.001, 0.6961], ["O", 0.1686, 0.3434, 0.9657], ["O", 0.2176, 0.1681, 0.7473], ["Hf", 0.0111, 0.65, 0.7585], ["O", 0.7342, 0.0377, 0.8922], ["O", 0.2101, 0.0482, 0.6991], ["O", 0.5462, 0.6518, 0.7489], ["O", 0.9361, 0.6861, 0.7158], ["B", 0.6247, 0.9244, 0.901], ["O", 0.0535, 0.4969, 0.7507], ["O", 0.5172, 0.5164, 0.9107], ["B", 0.6328, 0.3405, 0.6745], ["O", 0.5255, 0.0466, 0.9626], ["O", 0.3565, 0.3276, 0.684], ["O", 0.9898, 0.4994, 0.9122], ["O", 0.5431, 0.2013, 0.9214], ["O", 0.1527, 0.3305, 0.6407], ["O", 0.538, 0.2248, 0.6892], ["O", 0.4106, 0.0575, 0.7438], ["Hf", 0.4623, 0.6307, 0.935], ["Hf", 0.1496, 0.4756, 0.6717], ["B", 0.9898, 0.0188, 0.9315], ["O", 0.3471, 0.8246, 0.7636], ["O", 0.5144, 0.8049, 0.9067], ["Hf", 0.5303, 0.8223, 0.7636], ["O", 0.1793, 0.8277, 0.6397], ["B", 0.9956, 0.4397, 0.8854], ["O", 0.225, 0.7882, 0.8998], ["O", 0.6629, 0.8364, 0.6376], ["O", 0.7843, 0.3728, 0.8036], ["O", 0.2445, 0.5321, 0.9218], ["B", 0.6845, 0.0441, 0.7089], ["Hf", 0.9279, 0.5903, 0.6768], ["O", 0.021, 0.9077, 0.8115], ["Hf", 0.9531, 0.0969, 0.8803], ["B", 0.4922, 0.7942, 0.8298], ["O", 0.0384, 0.5177, 0.8601], ["B", 0.2271, 0.7462, 0.6537], ["O", 0.7392, 0.9641, 0.7818], ["O", 0.9379, 0.9341, 0.9069], ["O", 0.0044, 0.5072, 0.6403], ["O", 0.5761, 0.9423, 0.8337], ["Hf", 0.7192, 0.6181, 0.7295], ["O", 0.9887, 0.0083, 0.64], ["O", 0.319, 0.2432, 0.8926], ["B", 0.3107, 0.9239, 0.7525], ["O", 0.6102, 0.9375, 0.7286], ["Hf", 0.8041, 0.8622, 0.6682], ["O", 0.0392, 0.162, 0.923], ["Hf", 0.1511, 0.1543, 0.6709], ["O", 0.6933, 0.7156, 0.6963], ["O", 0.0224, 0.5033, 0.9653], ["O", 0.3356, 0.1849, 0.9624], ["O", 0.1538, 0.8122, 0.9634], ["O", 0.7848, 0.511, 0.7624], ["B", 0.5736, 0.1806, 0.9491], ["O", 0.375, 0.3721, 0.8465], ["O", 0.8022, 0.1469, 0.6397], ["O", 0.8185, 0.9783, 0.839], ["O", 0.2861, 0.1472, 0.6399], ["O", 0.1718, 0.6885, 0.6804], ["Hf", 0.1709, 0.6718, 0.9358], ["O", 0.6491, 0.3129, 0.965], ["B", 0.6713, 0.0514, 0.6528], ["Hf", 0.8184, 0.8366, 0.8041], ["O", 0.5385, 0.0119, 0.6406], ["O", 0.7175, 0.4731, 0.6895], ["O", 0.3354, 0.691, 0.9653], ["O", 0.8568, 0.2015, 0.9627], ["O", 0.8567, 0.7987, 0.7586], ["Hf", 0.39, 0.2078, 0.7206], ["O", 0.3755, 0.7107, 0.8459], ["O", 0.1856, 0.8597, 0.8371], ["O", 0.7633, 0.1844, 0.7158], ["O", 0.971, 0.3004, 0.8889], ["O", 0.5248, 0.7319, 0.806], ["Hf", 0.4421, 0.3171, 0.9272], ["O", 0.8415, 0.2203, 0.7762], ["O", 0.3568, 0.5474, 0.6806], ["O", 0.6686, 0.3439, 0.644], ["O", 0.6834, 0.9948, 0.6798], ["B", 0.8418, 0.093, 0.7695], ["Hf", 0.4942, 0.4984, 0.8154], ["B", 0.4035, 0.459, 0.6701], ["O", 0.4809, 0.4853, 0.9644], ["B", 0.2771, 0.2685, 0.866], ["O", 0.4849, 0.4927, 0.6438], ["Hf", 0.0271, 0.3407, 0.9366], ["B", 0.0828, 0.8237, 0.8163], ["O", 0.5787, 0.3944, 0.7945], ["Hf", 0.2045, 0.7172, 0.8606], ["B", 0.4589, 0.5009, 0.7549]]}, "structure_after_r2scan": {"lattice_angstrom": [[9.228, 5.328, 0.0], [-9.228, 5.328, 0.0], [0.0, 0.0, 45.293]], "sites_fractional": [["Si", 0.0009, 0.4982, 0.6039], ["Si", 0.1713, 0.8329, 0.6038], ["Si", 0.0003, 0.0019, 0.604], ["Si", 0.1654, 0.3303, 0.6043], ["Si", 0.3316, 0.6691, 0.6033], ["Si", 0.328, 0.1615, 0.6053], ["Si", 0.498, 0.4963, 0.6077], ["Si", 0.6662, 0.8295, 0.6032], ["Si", 0.5078, 0.0016, 0.6052], ["Si", 0.667, 0.334, 0.6067], ["Si", 0.8384, 0.67, 0.6072], ["Si", 0.8291, 0.1623, 0.6043], ["C", 0.165, 0.6649, 0.5894], ["C", 0.3383, 0.9996, 0.5918], ["C", 0.1657, 0.1665, 0.59], ["C", 0.3338, 0.5006, 0.5924], ["C", 0.5004, 0.8325, 0.5906], ["C", 0.4987, 0.3311, 0.5929], ["C", 0.6672, 0.6614, 0.5924], ["C", 0.8325, 0.9985, 0.5901], ["C", 0.6677, 0.1699, 0.5909], ["C", 0.8338, 0.5012, 0.5926], ["C", 0.0032, 0.8346, 0.5919], ["C", 0.998, 0.3298, 0.5914], ["Si", 0.1661, 0.6663, 0.5487], ["Si", 0.3349, 0.0001, 0.5497], ["Si", 0.1663, 0.1667, 0.5491], ["Si", 0.3339, 0.5001, 0.5499], ["Si", 0.4999, 0.8334, 0.5491], ["Si", 0.4999, 0.333, 0.5504], ["Si", 0.6667, 0.6647, 0.5501], ["Si", 0.8335, 0.0001, 0.549], ["Si", 0.6665, 0.1676, 0.5495], ["Si", 0.833, 0.5005, 0.5501], ["Si", 0.0003, 0.8331, 0.5497], ["Si", 0.9993, 0.3322, 0.5494], ["C", 0.1667, 0.5, 0.5357], ["C", 0.3333, 0.8333, 0.5357], ["C", 0.1667, 1.0, 0.5357], ["C", 0.3333, 0.3333, 0.5357], ["C", 0.5, 0.6667, 0.5357], ["C", 0.5, 0.1667, 0.5357], ["C", 0.6667, 0.5, 0.5357], ["C", 0.8333, 0.8333, 0.5357], ["C", 0.6667, 1.0, 0.5357], ["C", 0.8333, 0.3333, 0.5357], ["C", 0.0, 0.6667, 0.5357], ["C", 0.0, 0.1667, 0.5357], ["Si", 0.1667, 0.5, 0.4939], ["Si", 0.3333, 0.8333, 0.4939], ["Si", 0.1667, 1.0, 0.4939], ["Si", 0.3333, 0.3333, 0.4939], ["Si", 0.5, 0.6667, 0.4939], ["Si", 0.5, 0.1667, 0.4939], ["Si", 0.6667, 0.5, 0.4939], ["Si", 0.8333, 0.8333, 0.4939], ["Si", 0.6667, 1.0, 0.4939], ["Si", 0.8333, 0.3333, 0.4939], ["Si", 0.0, 0.6667, 0.4939], ["Si", 0.0, 0.1667, 0.4939], ["C", 0.1667, 0.6667, 0.4799], ["C", 0.3333, 0.0, 0.4799], ["C", 0.1667, 0.1667, 0.4799], ["C", 0.3333, 0.5, 0.4799], ["C", 0.5, 0.8333, 0.4799], ["C", 0.5, 0.3333, 0.4799], ["C", 0.6667, 0.6667, 0.4799], ["C", 0.8333, 0.0, 0.4799], ["C", 0.6667, 0.1667, 0.4799], ["C", 0.8333, 0.5, 0.4799], ["C", 0.0, 0.8333, 0.4799], ["C", 0.0, 0.3333, 0.4799], ["Si", 0.1667, 0.6667, 0.4383], ["Si", 0.3333, 0.0, 0.4383], ["Si", 0.1667, 0.1667, 0.4383], ["Si", 0.3333, 0.5, 0.4383], ["Si", 0.5, 0.8333, 0.4383], ["Si", 0.5, 0.3333, 0.4383], ["Si", 0.6667, 0.6667, 0.4383], ["Si", 0.8333, 0.0, 0.4383], ["Si", 0.6667, 0.1667, 0.4383], ["Si", 0.8333, 0.5, 0.4383], ["Si", 0.0, 0.8333, 0.4383], ["Si", 0.0, 0.3333, 0.4383], ["C", 1.0, 0.5, 0.4245], ["C", 0.1667, 0.8333, 0.4245], ["C", 0.0, 0.0, 0.4245], ["C", 0.1667, 0.3333, 0.4245], ["C", 0.3333, 0.6667, 0.4245], ["C", 0.3333, 0.1667, 0.4245], ["C", 0.5, 0.5, 0.4245], ["C", 0.6667, 0.8333, 0.4245], ["C", 0.5, 1.0, 0.4245], ["C", 0.6667, 0.3333, 0.4245], ["C", 0.8333, 0.6667, 0.4245], ["C", 0.8333, 0.1667, 0.4245], ["Si", 1.0, 0.5, 0.3827], ["Si", 0.1667, 0.8333, 0.3827], ["Si", 0.0, 0.0, 0.3827], ["Si", 0.1667, 0.3333, 0.3827], ["Si", 0.3333, 0.6667, 0.3827], ["Si", 0.3333, 0.1667, 0.3827], ["Si", 0.5, 0.5, 0.3827], ["Si", 0.6667, 0.8333, 0.3827], ["Si", 0.5, 1.0, 0.3827], ["Si", 0.6667, 0.3333, 0.3827], ["Si", 0.8333, 0.6667, 0.3827], ["Si", 0.8333, 0.1667, 0.3827], ["C", 0.1667, 0.6667, 0.3688], ["C", 0.3333, 0.0, 0.3688], ["C", 0.1667, 0.1667, 0.3688], ["C", 0.3333, 0.5, 0.3688], ["C", 0.5, 0.8333, 0.3688], ["C", 0.5, 0.3333, 0.3688], ["C", 0.6667, 0.6667, 0.3688], ["C", 0.8333, 0.0, 0.3688], ["C", 0.6667, 0.1667, 0.3688], ["C", 0.8333, 0.5, 0.3688], ["C", 0.0, 0.8333, 0.3688], ["C", 0.0, 0.3333, 0.3688], ["H", 0.1667, 0.6667, 0.3451], ["H", 0.3333, 0.0, 0.3451], ["H", 0.1667, 0.1667, 0.3451], ["H", 0.3333, 0.5, 0.3451], ["H", 0.5, 0.8333, 0.3451], ["H", 0.5, 0.3333, 0.3451], ["H", 0.6667, 0.6667, 0.3451], ["H", 0.8333, 0.0, 0.3451], ["H", 0.6667, 0.1667, 0.3451], ["H", 0.8333, 0.5, 0.3451], ["H", 0.0, 0.8333, 0.3451], ["H", 0.0, 0.3333, 0.3451], ["Si", 0.0049, 0.4997, 0.0006], ["Si", 0.1676, 0.8301, 0.999], ["Si", 0.9976, 0.998, 0.998], ["Si", 0.1669, 0.3369, 0.9999], ["Si", 0.3344, 0.6696, 0.0007], ["Si", 0.3319, 0.1694, 0.9979], ["Si", 0.4944, 0.4952, 0.0006], ["Si", 0.6627, 0.8305, 0.9976], ["Si", 0.5035, 0.0071, 0.9993], ["Si", 0.6614, 0.3288, 0.0015], ["Si", 0.833, 0.6674, 0.007], ["Si", 0.8336, 0.1692, 0.9998], ["C", 0.167, 0.6666, 0.0148], ["C", 0.3324, 0.0011, 0.0123], ["C", 0.1639, 0.1657, 0.0124], ["C", 0.3334, 0.5021, 0.0146], ["C", 0.5015, 0.8379, 0.0131], ["C", 0.4981, 0.3326, 0.0146], ["C", 0.6645, 0.6651, 0.0136], ["C", 0.8314, 0.9983, 0.0119], ["C", 0.6685, 0.168, 0.015], ["C", 0.8332, 0.4989, 0.0127], ["C", 0.0014, 0.8343, 0.0135], ["C", 0.9993, 0.3328, 0.0148], ["Si", 0.1674, 0.6666, 0.0557], ["Si", 0.3333, 0.0002, 0.0546], ["Si", 0.1659, 0.1664, 0.0546], ["Si", 0.3328, 0.4999, 0.0556], ["Si", 0.5006, 0.835, 0.0549], ["Si", 0.4987, 0.3323, 0.0556], ["Si", 0.6658, 0.6665, 0.056], ["Si", 0.8328, 0.9999, 0.0545], ["Si", 0.6666, 0.1661, 0.0558], ["Si", 0.8333, 0.4992, 0.0561], ["Si", 0.001, 0.8344, 0.0559], ["Si", 0.0004, 0.3332, 0.0557], ["C", 0.1667, 0.5, 0.0694], ["C", 0.3333, 0.8333, 0.0694], ["C", 0.1667, 1.0, 0.0694], ["C", 0.3333, 0.3333, 0.0694], ["C", 0.5, 0.6667, 0.0694], ["C", 0.5, 0.1667, 0.0694], ["C", 0.6667, 0.5, 0.0694], ["C", 0.8333, 0.8333, 0.0694], ["C", 0.6667, 1.0, 0.0694], ["C", 0.8333, 0.3333, 0.0694], ["C", 0.0, 0.6667, 0.0694], ["C", 0.0, 0.1667, 0.0694], ["Si", 0.1667, 0.5, 0.1112], ["Si", 0.3333, 0.8333, 0.1112], ["Si", 0.1667, 1.0, 0.1112], ["Si", 0.3333, 0.3333, 0.1112], ["Si", 0.5, 0.6667, 0.1112], ["Si", 0.5, 0.1667, 0.1112], ["Si", 0.6667, 0.5, 0.1112], ["Si", 0.8333, 0.8333, 0.1112], ["Si", 0.6667, 1.0, 0.1112], ["Si", 0.8333, 0.3333, 0.1112], ["Si", 0.0, 0.6667, 0.1112], ["Si", 0.0, 0.1667, 0.1112], ["C", 0.1667, 0.6667, 0.1251], ["C", 0.3333, 0.0, 0.1251], ["C", 0.1667, 0.1667, 0.1251], ["C", 0.3333, 0.5, 0.1251], ["C", 0.5, 0.8333, 0.1251], ["C", 0.5, 0.3333, 0.1251], ["C", 0.6667, 0.6667, 0.1251], ["C", 0.8333, 0.0, 0.1251], ["C", 0.6667, 0.1667, 0.1251], ["C", 0.8333, 0.5, 0.1251], ["C", 0.0, 0.8333, 0.1251], ["C", 0.0, 0.3333, 0.1251], ["Si", 0.1667, 0.6667, 0.1668], ["Si", 0.3333, 0.0, 0.1668], ["Si", 0.1667, 0.1667, 0.1668], ["Si", 0.3333, 0.5, 0.1668], ["Si", 0.5, 0.8333, 0.1668], ["Si", 0.5, 0.3333, 0.1668], ["Si", 0.6667, 0.6667, 0.1668], ["Si", 0.8333, 0.0, 0.1668], ["Si", 0.6667, 0.1667, 0.1668], ["Si", 0.8333, 0.5, 0.1668], ["Si", 0.0, 0.8333, 0.1668], ["Si", 0.0, 0.3333, 0.1668], ["C", 1.0, 0.5, 0.1806], ["C", 0.1667, 0.8333, 0.1806], ["C", 0.0, 0.0, 0.1806], ["C", 0.1667, 0.3333, 0.1806], ["C", 0.3333, 0.6667, 0.1806], ["C", 0.3333, 0.1667, 0.1806], ["C", 0.5, 0.5, 0.1806], ["C", 0.6667, 0.8333, 0.1806], ["C", 0.5, 1.0, 0.1806], ["C", 0.6667, 0.3333, 0.1806], ["C", 0.8333, 0.6667, 0.1806], ["C", 0.8333, 0.1667, 0.1806], ["Si", 1.0, 0.5, 0.2224], ["Si", 0.1667, 0.8333, 0.2224], ["Si", 0.0, 0.0, 0.2224], ["Si", 0.1667, 0.3333, 0.2224], ["Si", 0.3333, 0.6667, 0.2224], ["Si", 0.3333, 0.1667, 0.2224], ["Si", 0.5, 0.5, 0.2224], ["Si", 0.6667, 0.8333, 0.2224], ["Si", 0.5, 1.0, 0.2224], ["Si", 0.6667, 0.3333, 0.2224], ["Si", 0.8333, 0.6667, 0.2224], ["Si", 0.8333, 0.1667, 0.2224], ["C", 0.1667, 0.6667, 0.2363], ["C", 0.3333, 0.0, 0.2363], ["C", 0.1667, 0.1667, 0.2363], ["C", 0.3333, 0.5, 0.2363], ["C", 0.5, 0.8333, 0.2363], ["C", 0.5, 0.3333, 0.2363], ["C", 0.6667, 0.6667, 0.2363], ["C", 0.8333, 0.0, 0.2363], ["C", 0.6667, 0.1667, 0.2363], ["C", 0.8333, 0.5, 0.2363], ["C", 0.0, 0.8333, 0.2363], ["C", 0.0, 0.3333, 0.2363], ["H", 0.1667, 0.6667, 0.2599], ["H", 0.3333, 0.0, 0.2599], ["H", 0.1667, 0.1667, 0.2599], ["H", 0.3333, 0.5, 0.2599], ["H", 0.5, 0.8333, 0.2599], ["H", 0.5, 0.3333, 0.2599], ["H", 0.6667, 0.6667, 0.2599], ["H", 0.8333, 0.0, 0.2599], ["H", 0.6667, 0.1667, 0.2599], ["H", 0.8333, 0.5, 0.2599], ["H", 0.0, 0.8333, 0.2599], ["H", 0.0, 0.3333, 0.2599], ["Hf", 0.9764, 0.2906, 0.7287], ["B", 0.8302, 0.2349, 0.8018], ["O", 0.8566, 0.6879, 0.6446], ["O", 0.7392, 0.647, 0.8216], ["O", 0.6434, 0.7992, 0.9627], ["O", 0.9738, 0.4252, 0.6942], ["O", 0.5254, 0.396, 0.7371], ["O", 0.3099, 0.6788, 0.6397], ["O", 0.9873, 0.9671, 0.9624], ["O", 0.9746, 0.0925, 0.7488], ["O", 0.4, 0.4275, 0.7799], ["B", 0.7439, 0.412, 0.7881], ["O", 0.083, 0.6734, 0.8005], ["Hf", 0.0794, 0.9651, 0.7345], ["O", 0.1623, 0.1802, 0.8588], ["O", 0.1069, 0.2831, 0.6972], ["B", 0.7639, 0.0123, 0.8321], ["O", 0.1981, 0.8451, 0.7458], ["O", 0.8141, 0.1569, 0.8264], ["O", 0.9749, 0.9816, 0.6958], ["O", 0.1639, 0.3514, 0.9644], ["O", 0.2463, 0.1323, 0.7491], ["Hf", 0.0384, 0.6393, 0.7593], ["O", 0.762, 0.0414, 0.8884], ["O", 0.2273, 0.0349, 0.6973], ["O", 0.5817, 0.6234, 0.7518], ["O", 0.9509, 0.6665, 0.7157], ["B", 0.6489, 0.941, 0.8994], ["O", 0.0665, 0.476, 0.75], ["O", 0.5536, 0.533, 0.9129], ["B", 0.6447, 0.3288, 0.673], ["O", 0.5258, 0.0431, 0.9634], ["O", 0.3713, 0.3173, 0.6843], ["O", 0.0081, 0.4878, 0.9114], ["O", 0.5521, 0.1986, 0.9216], ["O", 0.1609, 0.3244, 0.6407], ["O", 0.5557, 0.2086, 0.6867], ["O", 0.4429, 0.0322, 0.7382], ["Hf", 0.4882, 0.6475, 0.9343], ["Hf", 0.1608, 0.4656, 0.6719], ["B", 0.9935, 0.0054, 0.9333], ["O", 0.3916, 0.808, 0.7609], ["O", 0.536, 0.8362, 0.9093], ["Hf", 0.5703, 0.8003, 0.7651], ["O", 0.1832, 0.8181, 0.6402], ["B", 0.0327, 0.433, 0.8852], ["O", 0.2339, 0.7921, 0.9021], ["O", 0.6703, 0.8284, 0.6386], ["O", 0.8203, 0.3551, 0.8015], ["O", 0.2914, 0.5809, 0.9127], ["B", 0.7003, 0.0282, 0.7103], ["Hf", 0.9408, 0.5773, 0.676], ["O", 0.0734, 0.865, 0.8239], ["Hf", 0.9816, 0.0877, 0.8809], ["B", 0.5334, 0.7715, 0.8319], ["O", 0.0999, 0.514, 0.8616], ["B", 0.2328, 0.7364, 0.6537], ["O", 0.7837, 0.9376, 0.7831], ["O", 0.9587, 0.9245, 0.9082], ["O", 0.0126, 0.5001, 0.64], ["O", 0.6179, 0.9216, 0.8314], ["Hf", 0.7328, 0.5814, 0.7272], ["O", 0.9936, 0.0041, 0.6403], ["O", 0.3365, 0.2584, 0.8962], ["B", 0.3476, 0.8984, 0.748], ["O", 0.6555, 0.921, 0.7304], ["Hf", 0.8138, 0.8487, 0.6685], ["O", 0.0321, 0.1467, 0.9259], ["Hf", 0.1604, 0.1431, 0.6711], ["O", 0.7185, 0.7094, 0.6992], ["O", 0.0136, 0.4956, 0.9647], ["O", 0.3425, 0.1897, 0.9627], ["O", 0.1574, 0.8078, 0.9639], ["O", 0.8083, 0.5047, 0.7639], ["B", 0.5763, 0.1757, 0.9496], ["O", 0.4052, 0.3655, 0.8479], ["O", 0.8038, 0.1401, 0.6405], ["O", 0.8635, 0.9695, 0.84], ["O", 0.2931, 0.1399, 0.6397], ["O", 0.179, 0.6778, 0.6806], ["Hf", 0.1747, 0.6683, 0.9362], ["O", 0.6476, 0.3105, 0.9653], ["B", 0.6738, 0.0423, 0.6538], ["Hf", 0.8887, 0.8283, 0.8083], ["O", 0.5413, 0.0025, 0.6412], ["O", 0.7271, 0.4586, 0.6897], ["O", 0.3353, 0.6739, 0.9648], ["O", 0.8404, 0.186, 0.9637], ["O", 0.9328, 0.8008, 0.7642], ["Hf", 0.4068, 0.1805, 0.7192], ["O", 0.4567, 0.6972, 0.855], ["O", 0.256, 0.8047, 0.8375], ["O", 0.7726, 0.1691, 0.7175], ["O", 0.9963, 0.2909, 0.8896], ["O", 0.5301, 0.6985, 0.8063], ["Hf", 0.4671, 0.3304, 0.9295], ["O", 0.8637, 0.1909, 0.7751], ["O", 0.3655, 0.5347, 0.682], ["O", 0.6828, 0.3466, 0.643], ["O", 0.6858, 0.9841, 0.6806], ["B", 0.8734, 0.0667, 0.7692], ["Hf", 0.5268, 0.4887, 0.8167], ["B", 0.4128, 0.4475, 0.6706], ["O", 0.4817, 0.4887, 0.9649], ["B", 0.3033, 0.2693, 0.8676], ["O", 0.4917, 0.4868, 0.6439], ["Hf", 0.0026, 0.3171, 0.938], ["B", 0.1398, 0.7823, 0.8214], ["O", 0.6138, 0.3811, 0.7982], ["Hf", 0.2786, 0.6965, 0.8712], ["B", 0.4867, 0.4709, 0.7568]]}, "definitions": "The barrier for holes is the channel's valence edge less the insulator's, and that for electrons is the insulator's conduction edge less the channel's. By our own rule, the glass's valence edge passes over one filled level for every 20 anions, which in oxides usually puts it 0.2 to 0.7 eV under the highest, and with nitrogen can put it further. Its conduction edge passes over up to as many empty levels that are spread over fewer than ten atoms.", "run_times": ["r²SCAN and HSE06 on the channel's crystal (8 atoms): 8 s on 16 vCPUs (Intel Xeon).", "melt, quench and vibrations of the glass with PET-MAD, 6 runs (110 atoms): 899 to 1,088 s each on 4 vCPUs (Intel Xeon).", "r²SCAN relaxation of the glass in the DFT code, 6 runs (110 atoms): 247 to 1,365 s each on 16 vCPUs (AMD EPYC, Intel Xeon).", "levels of the glass in the DFT code, once with HSE06 and twice with dielectric-dependent PBE0, 6 runs (110 atoms): 320 to 625 s each on 16 vCPUs (AMD EPYC, Intel Xeon).", "melt and quench of the insulator on the channel with PET-MAD, 10 runs (279 atoms): 681 to 1,818 s each on 16 vCPUs (AMD EPYC, Intel Xeon).", "r²SCAN relaxation of the stack in the DFT code, 10 runs (375 atoms): 219 to 516 s each on 16 vCPUs (AMD EPYC)."]}